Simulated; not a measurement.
{"formula": "Sc2SnS", "space_group": "R-3m", "property": "Mössbauer parameters", "of": {"nucleus": "119Sn"}, "method": {"name": "r²SCAN", "program": "dft", "known_error": "In our tests its isomer shifts missed 27 measured ones by 0.12 mm/s on average, and its splittings were typically a quarter off, and too large for tin(II)."}, "notes": ["The parameters are for atoms at rest. Velocities are for the γ ray of 23.87 keV. The splitting has the sign of eQVzz, for the excited level's tabulated quadrupole moment Q of −132 mb (Stone, IAEA, INDC(NDS)-0833, 2021).", "The isomer shift is against CaSnO₃ or SnO₂, from the density at the nucleus by a straight line that is fitted to the measured shifts of 27 sites. How well it ranks similar crystals hasn't been tested.", "Spin–orbit coupling is left out, which can move the gradients at and beside Sn. In our tests it moved some heavy elements' by next to nothing, and Bi's in Bi₂Se₃ by over half."], "values": {"sites": {"Sn": {"isomer_shift_mm_per_s": 2.08, "quadrupole_splitting_mm_per_s": 2.43, "Vzz_1e21_V_per_m2": -29.4, "asymmetry": 0, "Vzz_axis": "along c"}}}, "structure": {"cell": {"a": 3.617, "c": 22.004}, "sites": [["Sc", "6c", 0, 0, 0.2336], ["Sn", "3a", 0, 0, 0], ["S", "3b", 0, 0, 0.5]], "relaxed_in": "r²SCAN", "starting_structure": "a calculated one from the Alexandria database"}, "ground_state": {"method": "r²SCAN", "program": "dft", "energy_above_hull_meV_per_atom": 81, "magnetic_order": "none"}, "notes_on_the_results": {"notes": ["By Löwdin's projections, Sn's valence shell holds 1.51 s and 3.08 p electrons, of which the p orbital along the axis of Vzz holds 1.30 electrons, and the two across it 0.89 each on average. These counts move charge from anions to cations, so they compare only between sites with like neighbours, and to about 0.03 electron. In our tests such counts followed large changes of a gradient, but not always those of about 10%. In a few test crystals an s electron was worth about +3.6 mm/s of shift, and a p electron −0.4."]}, "run_times": {"this_property": ["r²SCAN single point with electric field gradients, 2 runs (4 atoms): 8 s (6,125 k-points) and 15 s (12,500 k-points) on 16 vCPUs (AMD EPYC).", "r²SCAN single point (4 atoms, 2,700 k-points): 50 s on 4 vCPUs (Intel Xeon).", "Together these used 9.5 vCPU-minutes."]}}